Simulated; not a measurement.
{"formula": "SrYInBr6", "space_group": "P-31c", "property": "relaxed structure and formation energy", "method": {"name": "r²SCAN+rVV10", "program": "dft"}, "notes": ["A learned potential took the relaxation's first steps, and DFT finished it. No distortion of lower symmetry was looked for, except any that an order of spins or orbitals brings, so the crystal may be unstable against one.", "The hull is built from a list of measured and predicted phases of these elements, in the same method. Most of those were relaxed by a learned potential and then loosely by DFT, which in a few left the potential's cell as it was.", "In our tests the cohesive energies of 22 transition metals missed by 0.4 eV per atom on average, and a compound carries its elements' errors in proportion.", "Through its 6 Br, Sr shares edges with 3 Y, and corners with 6 In. Through its 6 Br, Y shares edges with 3 Sr, and corners with 6 In. Through its 6 Br, In shares corners with 6 Sr and 6 Y.", "Our list of phases has no other structure of this formula, so none was compared.", "The gap of a halide in r²SCAN+rVV10 is typically 25 to 35% too narrow, by our tests."], "values": {"formation_energy_eV_per_atom": -1.883, "energy_above_hull_meV_per_atom": 44, "cohesive_energy_eV_per_atom": 3.86, "band_gap_eV": 3.19, "gap_is_direct": false, "least_direct_gap_eV": 3.41, "density_g_per_cm3": 3.86, "volume_Å3_per_atom": 36.85, "magnetic_order": "none", "dimensions_of_bonding": 3, "is_polar": false, "nearest_neighbours_Å": {"Y–Br": 2.8, "Sr–Br": 3.03, "In–Br": 3.25}, "neighbours": {"Sr": "6 Br at 3.03 Å [SrBr₆ octahedron, angles 79 to 94°]", "Y": "6 Br at 2.80 Å [YBr₆ octahedron, angles 87 to 94°]", "In": "6 Br at 3.25 Å [InBr₆ octahedron, angles 85 to 95°]", "Br": "1 Y at 2.80 Å, 1 Sr at 3.03 Å and 1 In at 3.25 Å"}, "lowest_mixture_of_other_formulas": [{"formula": "YIn2Br5", "space_group": "Pnma", "share_of_atoms": 0.444, "formation_energy_eV_per_atom": -1.453, "structure_is_from": "Alexandria"}, {"formula": "SrBr2", "space_group": "P4/n", "share_of_atoms": 0.333, "formation_energy_eV_per_atom": -2.424, "structure_is_from": "the Materials Project"}, {"formula": "YBr3", "space_group": "C2/m", "share_of_atoms": 0.222, "formation_energy_eV_per_atom": -2.13, "structure_is_from": "the Materials Project"}], "energy_above_that_mixture_meV_per_atom": 44}, "structure": {"cell": {"a": 7.595, "c": 13.278}, "sites": [["Sr", "2c", "1/3", "2/3", 0.25], ["Y", "2d", "2/3", "1/3", 0.25], ["In", "2b", 0, 0, 0], ["Br", "12i", 0.0237, 0.377, 0.6277]], "relaxed_in": "r²SCAN+rVV10", "before_relaxation": {"source": "a calculated one from the Alexandria database", "space_group": "P-31c", "cell": {"a": 7.683, "c": 14.019}, "sites": [["Sr", "2c", "1/3", "2/3", 0.25], ["Y", "2d", "2/3", "1/3", 0.25], ["In", "2b", 0, 0, 0], ["Br", "12i", 0.0245, 0.3763, 0.6336]]}}, "notes_on_the_results": {"notes": ["The formation energy is relative to fcc Sr (ferromagnetic in r²SCAN+rVV10, unlike the real metal; the moments lower that metal by about 8 meV per Sr atom), hcp Y (ferromagnetic in r²SCAN+rVV10, unlike the real metal; the moments lower that metal by about 40 meV per Y atom), fcc In and solid Br₂.", "No moments survive from a start with parallel spins.", "The band gap is indirect, from Γ to M. The least direct gap lies at Γ."], "on_the_method": {"known_error": "On compounds with a large volume per atom in our tests, it missed measured formation enthalpies by 0.06 eV per atom and volumes by 1.7% on average. Its competing phases and elements may have used any of our builds. Put on one zero, their energies agreed within 0.13 meV per atom in nine of ten, but about one magnetic run in fifty ended in another state."}}, "run_times": {"relaxation_and_ground_state": ["The learned potential PET-MAD, first guess at the structure, which DFT may not use (18 atoms): 10 s on 4 vCPUs (Intel Xeon).", "r²SCAN+rVV10 single point (18 atoms, 18 k-points, spin-polarised): 20 s on 4 vCPUs (AMD EPYC).", "r²SCAN+rVV10 relaxation, 2 runs (18 atoms): 9 s (75 k-points, 2 steps) and 11 s (18 k-points, 6 steps) on 16 vCPUs (AMD EPYC).", "r²SCAN+rVV10 single point with band energies, 2 runs (18 atoms, 18 k-points): 7 s (bands at 19 k-points) and 7 s (bands at 9 k-points) on 16 vCPUs (AMD EPYC).", "Together these used 11 vCPU-minutes."]}}